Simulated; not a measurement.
{"material": "amorphous Al₀.₉Mg₀.₁O₁.₄₅ on 4H-SiC", "family": "amorphous insulators on GaN and silicon carbide", "design": {"channel": "4H-SiC", "host": "Al", "guest": "Mg", "share": 0.1, "nitrogen": 0}, "what": "one cell of amorphous Al₀.₉Mg₀.₁O₁.₄₅", "formula": "Al46Mg5O74", "method": "Quenched from the melt with the learned potential PET-MAD, which also gave the vibrations, and relaxed with its cell in r²SCAN (our DFT code). The gap with vibrations is from one snapshot, so its difference from the gap at rest is noisy. A gap is at Γ. It passes over one filled level for every 20 anions, and up to as many empty ones that are spread over fewer than ten atoms. Our DFT code is version 0.2.0, and VASP is version 6.6.1, in our patched build r10. PET-MAD gives forces in two ways, as the gradient of its energy and by a quicker direct prediction, which needn't agree with it. This cell was quenched with the gradient, and the glasses in the method's own check against measurements with the direct forces. The optical permittivity is from r²SCAN in VASP.", "check_against_measurements": {"summary": "Barriers for holes were compared with 18 photoemission values from three groups, mostly of simple oxides on GaN. A change of insulator within one group's values was 0.63 eV off, against 1.03 eV for predicting no change, but among the metal oxides alone it was hardly better than predicting no change. Barriers for electrons failed the same check (1.6 eV off, no better than no change), and oxynitrides, the interface's own dipole and the other properties are unchecked.", "properties": {"barrier for holes": {"bar": "missed, with an error in a change of 0.63 eV, where 0.5 was allowed and predicting no change gives 1.03", "least_change_taken_as_resolved": "0.65 eV"}}, "failed": {"barrier for electrons": "an error in a change of 1.63 eV, against a bar of 0.50 and 1.60 for predicting no change"}}, "known_limit": "Against 12 measured cases on GaN and SiC, ten of this method's conduction edges were within about 0.8 eV, as often high as low. MgO's was about 3 eV too low, and that of an oxide of Al and Ti 1.5 eV too high. So a change in the barrier for electrons between insulators was no better than predicting none.", "caveats": ["By our own rule, a cell is partly crystallised if its cations' strongest Bragg peak is over half a perfect crystal's. Glassy ones have 0.15 to 0.4 of it, and some lie between.", "The hybrid's gaps of these glasses can miss those of real films by about 2 eV either way. Silica's is 9.9 eV against a measured 8.9 (Afanas'ev and Stesmans, 2000), and MgO's barriers on GaN are 2.3 eV for holes and 0.1 for electrons, against a measured 1.2 and 2.8 (Supardan and colleagues, 2019)."], "quench_ps": 14.7, "partly_crystallised": false, "density_g_cm3": 2.973, "optical_permittivity_zz": 2.697, "gap_ev": {"r2scan": 4.445, "hse06": 5.512, "dielectric_dependent_pbe0": 7.475, "dielectric_dependent_pbe0_with_vibrations": 7.242}, "cations": {"Al": {"anions_around": 4.348, "median_bond_angstrom": 1.783}, "Mg": {"anions_around": 4.6, "median_bond_angstrom": 2.059}}, "largest_force_left_ev_angstrom": 0.025, "structure_from_learned_potential": {"lattice_angstrom": [[11.242, 0.0, 0.0], [0.0, 11.242, 0.0], [0.0, 0.0, 11.242]], "sites_fractional": [["O", 0.444, 0.0495, 0.3318], ["O", 0.1803, 0.9328, 0.128], ["O", 0.9929, 0.0395, 0.9898], ["O", 0.3286, 0.3425, 0.1811], ["Al", 0.3391, 0.1273, 0.8783], ["Al", 0.965, 0.042, 0.3467], ["Al", 0.9147, 0.7764, 0.3308], ["Al", 0.7899, 0.7353, 0.0842], ["O", 0.9714, 0.5234, 0.1525], ["O", 0.9688, 0.5164, 0.6732], ["Al", 0.0116, 0.1882, 0.6479], ["Al", 0.4465, 0.961, 0.655], ["Al", 0.573, 0.8908, 0.0885], ["O", 0.8513, 0.8788, 0.066], ["O", 0.8109, 0.9668, 0.8203], ["O", 0.0688, 0.1713, 0.8003], ["O", 0.6975, 0.3027, 0.4786], ["Al", 0.5993, 0.7568, 0.7613], ["Al", 0.0733, 0.7086, 0.6072], ["Al", 0.8767, 0.5507, 0.2798], ["O", 0.2757, 0.471, 0.3491], ["Al", 0.9254, 0.4617, 0.0029], ["Al", 0.571, 0.5806, 0.2914], ["Al", 0.8051, 0.997, 0.9712], ["O", 0.4769, 0.8685, 0.4923], ["Al", 0.2467, 0.3145, 0.3185], ["Al", 0.7559, 0.5671, 0.8695], ["Al", 0.3255, 0.5067, 0.2003], ["O", 0.5993, 0.9279, 0.2395], ["O", 0.6906, 0.0708, 0.4101], ["O", 0.8615, 0.2265, 0.6575], ["O", 0.0571, 0.898, 0.8033], ["O", 0.2387, 0.23, 0.9622], ["Al", 0.3564, 0.7236, 0.7998], ["O", 0.4754, 0.5483, 0.1715], ["Mg", 0.7024, 0.3338, 0.1723], ["O", 0.9175, 0.4277, 0.3891], ["O", 0.0317, 0.0374, 0.6075], ["Al", 0.3345, 0.417, 0.7833], ["Mg", 0.9231, 0.9248, 0.6906], ["O", 0.5933, 0.9062, 0.708], ["O", 0.9578, 0.0589, 0.1937], ["O", 0.3142, 0.2393, 0.4439], ["Al", 0.5018, 0.2016, 0.7131], ["Al", 0.0101, 0.9151, 0.1047], ["Al", 0.0739, 0.5263, 0.7825], ["Al", 0.2594, 0.2881, 0.5896], ["O", 0.1051, 0.2745, 0.2897], ["Al", 0.6141, 0.1606, 0.0218], ["O", 0.7798, 0.0179, 0.5984], ["O", 0.1724, 0.4055, 0.8038], ["O", 0.3001, 0.0103, 0.5503], ["O", 0.224, 0.5927, 0.1285], ["O", 0.1102, 0.2781, 0.5755], ["O", 0.7073, 0.7836, 0.5012], ["O", 0.8199, 0.699, 0.2318], ["O", 0.3641, 0.6558, 0.5068], ["O", 0.6405, 0.0015, 0.0006], ["Al", 0.2882, 0.8949, 0.0206], ["O", 0.8773, 0.9156, 0.3916], ["Al", 0.7034, 0.4506, 0.4511], ["Al", 0.5956, 0.0767, 0.2887], ["Al", 0.114, 0.2902, 0.8951], ["O", 0.2438, 0.008, 0.9135], ["O", 0.7478, 0.6905, 0.7673], ["O", 0.6376, 0.7516, 0.0673], ["O", 0.9978, 0.3084, 0.9983], ["Al", 0.7418, 0.9346, 0.4704], ["O", 0.4928, 0.7512, 0.8728], ["O", 0.1596, 0.8215, 0.5405], ["O", 0.4364, 0.0611, 0.7795], ["O", 0.3967, 0.4067, 0.9393], ["O", 0.789, 0.546, 0.5419], ["O", 0.6475, 0.1656, 0.7746], ["Al", 0.5518, 0.7214, 0.4892], ["O", 0.1258, 0.674, 0.754], ["O", 0.5329, 0.7267, 0.3291], ["O", 0.4499, 0.1697, 0.9916], ["Al", 0.9558, 0.5212, 0.5154], ["Al", 0.0829, 0.6172, 0.0778], ["O", 0.9261, 0.7639, 0.6151], ["O", 0.9401, 0.6421, 0.4009], ["Al", 0.7861, 0.6879, 0.6083], ["O", 0.0475, 0.542, 0.9378], ["O", 0.9121, 0.1714, 0.4184], ["O", 0.5162, 0.3671, 0.7437], ["O", 0.2617, 0.7741, 0.9186], ["Mg", 0.5141, 0.6447, 0.0133], ["Al", 0.1755, 0.8923, 0.2789], ["Al", 0.1483, 0.9784, 0.5299], ["O", 0.3636, 0.5715, 0.7668], ["Al", 0.0923, 0.0317, 0.8714], ["Al", 0.6952, 0.0215, 0.7335], ["Al", 0.9577, 0.2924, 0.3225], ["Al", 0.1099, 0.773, 0.8755], ["O", 0.1167, 0.5807, 0.5218], ["O", 0.7971, 0.1568, 0.9906], ["O", 0.3308, 0.2484, 0.7316], ["Al", 0.3215, 0.8084, 0.5176], ["Al", 0.4608, 0.8772, 0.3169], ["O", 0.8688, 0.2868, 0.1909], ["O", 0.5003, 0.1171, 0.5776], ["Al", 0.3934, 0.1059, 0.4647], ["O", 0.6317, 0.3197, 0.9985], ["O", 0.3563, 0.8277, 0.6807], ["O", 0.5642, 0.5318, 0.4461], ["Mg", 0.4704, 0.5282, 0.6202], ["O", 0.1165, 0.0037, 0.378], ["Al", 0.9292, 0.1804, 0.0837], ["Al", 0.2619, 0.5402, 0.4886], ["O", 0.4189, 0.8752, 0.1], ["O", 0.7132, 0.4896, 0.2806], ["O", 0.0488, 0.7634, 0.0201], ["Al", 0.7812, 0.1777, 0.5179], ["O", 0.6168, 0.1832, 0.1815], ["O", 0.3049, 0.8412, 0.3475], ["Al", 0.3594, 0.2912, 0.0393], ["Al", 0.5502, 0.4032, 0.8966], ["Mg", 0.7929, 0.2614, 0.8222], ["O", 0.8292, 0.4264, 0.8755], ["O", 0.5674, 0.6685, 0.6368], ["O", 0.8278, 0.6097, 0.0003], ["O", 0.0363, 0.8221, 0.2462], ["O", 0.3181, 0.433, 0.5937], ["O", 0.6069, 0.5442, 0.9039]]}, "structure_after_r2scan": {"lattice_angstrom": [[11.573, 0.176, -0.093], [0.176, 11.191, 0.151], [-0.093, 0.151, 10.987]], "sites_fractional": [["O", 0.4397, 0.0563, 0.3236], ["O", 0.181, 0.9257, 0.1249], ["O", 0.0049, 0.0377, 0.986], ["O", 0.3269, 0.345, 0.1827], ["Al", 0.3415, 0.1313, 0.8735], ["Al", 0.968, 0.0428, 0.3466], ["Al", 0.9198, 0.777, 0.3298], ["Al", 0.7894, 0.7368, 0.0832], ["O", 0.9704, 0.5232, 0.1621], ["O", 0.9568, 0.5221, 0.6812], ["Al", 0.0158, 0.1926, 0.6465], ["Al", 0.4467, 0.9634, 0.6534], ["Al", 0.5735, 0.8927, 0.0918], ["O", 0.8541, 0.8785, 0.0672], ["O", 0.8072, 0.9545, 0.8231], ["O", 0.082, 0.174, 0.797], ["O", 0.703, 0.3002, 0.4824], ["Al", 0.5989, 0.7513, 0.7569], ["Al", 0.0749, 0.7121, 0.607], ["Al", 0.8712, 0.5533, 0.2856], ["O", 0.2621, 0.4728, 0.3476], ["Al", 0.9257, 0.4483, 0.0157], ["Al", 0.5628, 0.5765, 0.3], ["Al", 0.7968, 0.9959, 0.9726], ["O", 0.4716, 0.8757, 0.4896], ["Al", 0.2364, 0.3183, 0.3142], ["Al", 0.7547, 0.5589, 0.8744], ["Al", 0.3222, 0.5089, 0.2001], ["O", 0.5969, 0.9299, 0.2447], ["O", 0.693, 0.0722, 0.4105], ["O", 0.8688, 0.2252, 0.6605], ["O", 0.0706, 0.9024, 0.8003], ["O", 0.2426, 0.2298, 0.9658], ["Al", 0.3625, 0.7243, 0.8016], ["O", 0.4681, 0.5528, 0.1755], ["Mg", 0.7045, 0.3323, 0.1673], ["O", 0.9192, 0.4265, 0.3915], ["O", 0.0336, 0.0418, 0.6037], ["Al", 0.3293, 0.4215, 0.7769], ["Mg", 0.9289, 0.9299, 0.6971], ["O", 0.5948, 0.9042, 0.7021], ["O", 0.9585, 0.0571, 0.1908], ["O", 0.3044, 0.2416, 0.4429], ["Al", 0.5057, 0.1988, 0.7082], ["Al", 0.012, 0.911, 0.0989], ["Al", 0.0665, 0.5283, 0.7885], ["Al", 0.2533, 0.287, 0.5913], ["O", 0.101, 0.2753, 0.2817], ["Al", 0.6025, 0.1611, 0.0253], ["O", 0.79, 0.0184, 0.5998], ["O", 0.1721, 0.4115, 0.8052], ["O", 0.2961, 0.0155, 0.55], ["O", 0.2178, 0.5902, 0.1226], ["O", 0.1068, 0.2874, 0.5727], ["O", 0.7172, 0.7914, 0.508], ["O", 0.8225, 0.7041, 0.2346], ["O", 0.346, 0.6507, 0.5057], ["O", 0.6394, 0.0051, 0.0036], ["Al", 0.2933, 0.8941, 0.0244], ["O", 0.8843, 0.9168, 0.3907], ["Al", 0.6983, 0.4488, 0.4566], ["Al", 0.5908, 0.0786, 0.2945], ["Al", 0.1199, 0.2909, 0.8955], ["O", 0.2542, 0.0093, 0.9121], ["O", 0.7438, 0.6826, 0.7643], ["O", 0.6397, 0.7549, 0.068], ["O", 0.0062, 0.301, 0.9978], ["Al", 0.7549, 0.9388, 0.4688], ["O", 0.4966, 0.7509, 0.8725], ["O", 0.1631, 0.8215, 0.5415], ["O", 0.4434, 0.0611, 0.7817], ["O", 0.397, 0.4061, 0.9366], ["O", 0.7845, 0.5468, 0.5393], ["O", 0.6515, 0.1605, 0.7624], ["Al", 0.5698, 0.75, 0.4911], ["O", 0.1234, 0.6713, 0.7588], ["O", 0.5358, 0.7267, 0.3356], ["O", 0.4477, 0.1682, 0.9955], ["Al", 0.9556, 0.5164, 0.5199], ["Al", 0.0758, 0.6121, 0.0806], ["O", 0.9313, 0.7692, 0.6209], ["O", 0.9369, 0.6431, 0.4097], ["Al", 0.8028, 0.6844, 0.6123], ["O", 0.0372, 0.534, 0.9444], ["O", 0.9117, 0.1734, 0.4124], ["O", 0.5109, 0.3613, 0.7373], ["O", 0.2687, 0.7741, 0.9214], ["Mg", 0.5238, 0.6426, 0.0163], ["Al", 0.1732, 0.8893, 0.2798], ["Al", 0.1504, 0.9798, 0.532], ["O", 0.3666, 0.5742, 0.7644], ["Al", 0.1051, 0.0332, 0.8715], ["Al", 0.6968, 0.0141, 0.7288], ["Al", 0.958, 0.2964, 0.315], ["Al", 0.12, 0.7736, 0.8768], ["O", 0.109, 0.5763, 0.5304], ["O", 0.8054, 0.1523, 0.9857], ["O", 0.3265, 0.2461, 0.7358], ["Al", 0.3231, 0.8051, 0.5168], ["Al", 0.453, 0.8816, 0.3046], ["O", 0.871, 0.2961, 0.1766], ["O", 0.4924, 0.1167, 0.5712], ["Al", 0.3851, 0.1073, 0.4586], ["O", 0.6294, 0.3126, 0.9878], ["O", 0.3597, 0.8307, 0.6801], ["O", 0.5542, 0.508, 0.4463], ["Mg", 0.4613, 0.5358, 0.604], ["O", 0.1159, 0.0027, 0.3757], ["Al", 0.9356, 0.175, 0.075], ["Al", 0.249, 0.5392, 0.4895], ["O", 0.4221, 0.8779, 0.1133], ["O", 0.711, 0.4952, 0.2834], ["O", 0.049, 0.761, 0.0163], ["Al", 0.7898, 0.1774, 0.5204], ["O", 0.6166, 0.1865, 0.1847], ["O", 0.3054, 0.8441, 0.3457], ["Al", 0.3587, 0.2917, 0.0404], ["Al", 0.5441, 0.4035, 0.8888], ["Mg", 0.7894, 0.2576, 0.8232], ["O", 0.8275, 0.4179, 0.8872], ["O", 0.5578, 0.6724, 0.6287], ["O", 0.8216, 0.6069, 0.0058], ["O", 0.0401, 0.8183, 0.2474], ["O", 0.3103, 0.4311, 0.5977], ["O", 0.6078, 0.5396, 0.9029]]}, "run_times": ["r²SCAN and HSE06 on the channel's crystal in our DFT code (8 atoms): 8 s on 16 vCPUs (Intel Xeon).", "melt and quench of the insulator on the channel with PET-MAD, 10 runs (300 atoms): 1,338 to 4,413 s each on 16 vCPUs (AMD EPYC).", "r²SCAN relaxation of the stack in our DFT code, 10 runs (396 atoms): 213 to 450 s each on 16 vCPUs (Intel Xeon).", "melt, quench and vibrations of the glass with PET-MAD, on its energy's gradient, 6 runs (125 atoms): 2,507 to 2,859 s each on 4 vCPUs (Intel Xeon).", "r²SCAN relaxation of the glass in our DFT code, 6 runs (125 atoms): 58 to 301 s each on 16 vCPUs (AMD EPYC, Intel Xeon).", "levels of the glass in our DFT code, once with HSE06 and twice with dielectric-dependent PBE0, 6 runs (125 atoms): 125 to 426 s each on 16 vCPUs (AMD EPYC, Intel Xeon)."]}